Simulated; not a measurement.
{"formula": "Mo5MnRh6", "space_group": "Cmmm", "property": "altermagnetism and spin splitting", "method": {"name": "r²SCAN", "program": "dft", "known_error": "Its classing of a given order agreed with a second analysis for all 137 antiferromagnets in our tests, so it is as sure as the calculated order and structure."}, "notes": ["The remaining notes are on the crystal's structure and ground state.", "r²SCAN can give a metal moments that are too large, or that the real one lacks, and can choose the wrong order."], "values": {"is_altermagnet": false, "largest_spin_moment_within_a_sphere_μB": 3.64}, "structure": {"cell": {"a": 3.875, "b": 11.578, "c": 7.697}, "sites": [["Mo", "2a", 0, 0, 0], ["Mo", "4i", 0, 0.3319, 0], ["Mo", "4j", 0, 0.33, 0.5], ["Mn", "2d", 0, 0, 0.5], ["Rh", "4l", 0, 0.5, 0.2521], ["Rh", "8n", 0, 0.167, 0.2492]], "relaxed_in": "r²SCAN", "starting_structure": "a calculated one from the Alexandria database"}, "ground_state": {"method": "r²SCAN", "program": "dft", "energy_above_hull_meV_per_atom": 41, "magnetic_order": "antiferromagnetic"}, "notes_on_the_results": {"notes": ["In the calculated order, spins are parallel out to 3.88 Å, and opposed in all of the Mn–Mn pairs at 6.10 Å and in none at 7.70 Å. The real crystal's pattern can be another.", "It isn't an altermagnet, since a translation takes one spin's atoms to the other's, which makes the two spins' bands the same at every k-point. None of the orders that were searched is one."]}}